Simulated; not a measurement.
{"formula": "Hf2ON2", "space_group": "I4/mmm", "property": "point defect", "of": {"defect": "O vacancy"}, "method": {"name": "HSE06 supercell at one k-point, with the atoms held where r²SCAN left them after a search in PBEsol, and corrected for its size", "program": "VASP 6.6.1, with our DFT code for the band gap and the permittivities, and pydefect 0.10.1 for the correction", "known_error": "Seven anion vacancies' levels were 0.5 eV from measured ones on average."}, "notes": ["Charges from +2 to 0 were calculated, in a supercell of 60 atoms whose images lie 10.9 Å apart. There, at one mean-value k-point, away from Γ, VASP relaxed five defect structures with PBEsol, and then, with r²SCAN, the best at each charge that the defect held. A relaxation stops, often at its first step in the second functional, once it is predicted to gain under 4 meV more in the first or 8 meV in the second, and that gain is counted. One that runs out of steps may have up to 50 meV left. The size correction (after Kumagai and Oba) uses a static permittivity of 6.4 to 15.0 by axis.", "VASP then ran HSE06 on three of the defect's structures and on the perfect cell, with the atoms held. Those are the states that were stable in r²SCAN or might become so, and the hybrid hasn't tested any other charge. The valence-band top is the perfect cell's highest level, moved by r²SCAN's step from its k-point to the true top, and the gap of 3.0 eV is HSE06's by our DFT code. These values leave out spin–orbit coupling, which hardly changes the ground state's gap.", "The remaining notes are on the crystal's structure and ground state.", "The gap in r²SCAN is typically 20 to 30% too narrow, by our tests."], "caution": "Some of these results are doubtful; see the notes after them.", "values": {"host_band_gap_eV": 3.02, "stable_charges": [1, 0], "further_charges_may_be_stable": true, "transition_levels": [{"charges": "+1/0", "above_valence_band_eV": 1.68, "below_conduction_band_eV": 1.35}]}, "structure": {"cell": {"a": 3.991, "c": 10.852}, "sites": [["Hf", "4e", 0, 0, 0.179], ["O", "2a", 0, 0, 0], ["N", "4d", 0, 0.5, 0.25]], "relaxed_in": "r²SCAN", "starting_structure": "a calculated one from the Open Quantum Materials Database"}, "ground_state": {"method": "r²SCAN", "program": "our DFT code", "energy_above_hull_meV_per_atom": 46, "magnetic_order": "none"}, "notes_on_the_results": {"notes": ["As the Fermi level rises through the gap, the defect's charge goes from +1 to 0. (+1/0) lies 1.68 eV above the valence-band top and 1.35 eV below the conduction-band bottom. No negative state was found to be stable in the gap.", "Counting from the valence-band top, the study from r²SCAN's energies, in the same gap, has (+1/0) at 1.60 eV.", "At a charge of +1, with one unpaired electron and 94% of the atoms' spin on two Hf, its 2 nearest Hf (at first 1.94 Å away) move about 0.05 Å outwards. At a charge of 0, its 2 nearest Hf (at first 1.94 Å away) move about 0.05 Å inwards.", "No run was made at a negative charge, since the search stops where PBEsol shows no level of the defect's own for more electrons, so such a state isn't ruled out.", "HSE06 often makes so wide a gap too narrow, by a few tenths of an eV or, in the widest, by over 2 eV, so levels may lie further from one edge or both than is given, and one just inside the true gap may be missed.", "The remaining notes are on the crystal's structure and ground state.", "The crystal's relaxation began in space group C2/m with 5 atoms in the primitive cell, and ended within 0.03 Å of the higher symmetry of space group I4/mmm.", "The crystal lies 46 meV per atom above another structure of this formula, one from the Materials Project in space group P1."]}, "run_times": {"this_property": ["Our DFT code, r²SCAN single point, 2 runs (5 atoms): 4 s (128 k-points) and 6 s (512 k-points) on 4 vCPUs (AMD EPYC).", "Our DFT code, HSE06 single point with band energies (5 atoms, 128 k-points, bands at 5 k-points): 42 s on 16 vCPUs (AMD EPYC).", "Our DFT code, r²SCAN single point with band energies (5 atoms, 243 k-points, bands at 4 k-points): 5 s on 4 vCPUs (AMD EPYC).", "Our DFT code, r²SCAN DFPT Γ-point phonons, permittivity and Born charges with their ground state (5 atoms, 192 k-points, 768-point k-mesh for the field's response in a reduced basis, 2,160-point k-mesh for the sum of the electric susceptibility): 2.3 min on 16 vCPUs (AMD EPYC).", "pydefect, finite-size charge corrections, 7 runs: 2 s each on 4 vCPUs, summing to 14 s.", "Its runs, timed or not, include those on the perfect crystal, and the semilocal search for the defect's structures."]}}